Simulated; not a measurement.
{"formula": "CaLaRhGa", "space_group": "Amm2", "property": "plasma frequency and Fermi velocity", "method": {"name": "r²SCAN", "program": "The DFT code and BoltzTraP2 26.3.1", "known_error": "In our tests on 28 metals, its plasma frequencies missed the measured ones by 13% in the median and were mostly too high, most of all in the magnets Fe and FeSn, at 1.7 and 2.6 times the measured."}, "notes": ["BoltzTraP2 interpolated the bands from 342 irreducible k-points. The sums over the Fermi surface are at 300 K, without spin–orbit coupling. The plasma frequency is Drude's, unscreened. All electrons are taken to have one mean free path λ, which isn't calculated. Correlations that make electrons heavier are left out."], "values": {"plasma_frequency_eV": 3.21, "rms_fermi_velocity_1e5_m_per_s": 3.8, "resistivity_times_mean_free_path_1e-16_ohm_m2": 19.2, "lowest_plasma_frequency_eV": 2.56, "highest_plasma_frequency_eV": 3.88, "resistivity_times_mean_free_path_along_best_axis_1e-16_ohm_m2": 14.4, "resistivity_times_mean_free_path_along_worst_axis_1e-16_ohm_m2": 29.5}, "structure": {"cell": {"a": 3.957, "b": 4.21, "c": 11.946}, "sites": [["Ca", "2a", 0, 0, 0], ["La", "2b", 0.5, 0, 0.2825], ["Rh", "2a", 0, 0, 0.7245], ["Ga", "2b", 0.5, 0, 0.5827]], "relaxed_in": "r²SCAN", "starting_structure": "a calculated one from the Alexandria database"}, "ground_state": {"method": "r²SCAN", "program": "dft", "energy_above_hull_meV_per_atom": 37, "magnetic_order": "none"}, "notes_on_the_results": {"notes": ["The plasma frequency is 3.88 eV along b, 3.06 along c and 2.56 along a, with a root mean square of 3.21. On their own k-mesh, these sums have 0.68 states per eV and atom at the Fermi level.", "The resistivity times λ is 14.4 × 10⁻¹⁶ Ω m² along b, 18.8 along c and 29.5 along a, with a harmonic mean of 19.2."]}, "run_times": {"this_property": ["r²SCAN single point with band energies, 3 runs (4 atoms, 480 k-points): from 13 s (bands at 136 k-points) to 27 s (bands at 320 k-points) on 4 vCPUs (AMD EPYC), summing to 63 s.", "BoltzTraP2, band interpolation and Boltzmann transport, 2 runs (4 atoms, 3 bands): 4 s (136 irreducible k-points) and 5 s (342 irreducible k-points) on 4 vCPUs (AMD EPYC).", "Together these used 4.8 vCPU-minutes."]}}